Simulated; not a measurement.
{"formula": "BaSn(AsO4)2", "space_group": "P-3", "property": "electric field gradients and quadrupole couplings", "method": {"name": "r²SCAN", "program": "dft", "known_error": "In our tests on 74 crystals, 83 quadrupole couplings of various elements lay typically 10% from the measured ones, and within 25% four times in five, though small ones can be far off."}, "notes": ["The gradients are for atoms at rest. Vzz is the tensor's principal value of largest size. A coupling is the size of eQVzz/h, for the isotope's tabulated quadrupole moment Q (Stone, IAEA, INDC(NDS)-0833, 2021). A site's number counts its element's sites in the structure's order.", "Spin–orbit coupling is left out, which can move the gradients at and beside Sn. In our tests it moved some heavy elements' by next to nothing, and Bi's in Bi₂Se₃ by over half.", "The remaining notes are on the crystal's structure and ground state.", "The gap in r²SCAN is typically 20 to 30% too narrow, by our tests."], "caution": "The crystal's structure or ground state is in some doubt; see the notes after the results.", "values": {"sites": {"Ba": {"Vzz_1e21_V_per_m2": 7.71, "asymmetry": 0.0, "isotope": "137Ba", "quadrupole_coupling_size_MHz": 44.0, "highest_NQR_line_MHz": 22.0}, "Sn": {"Vzz_1e21_V_per_m2": -3.77, "asymmetry": 0.0}, "As": {"Vzz_1e21_V_per_m2": -6.68, "asymmetry": 0.0, "Vzz_axis": "along c (towards a neighbouring O)", "isotope": "75As", "quadrupole_coupling_size_MHz": 50.2, "highest_NQR_line_MHz": 25.1}, "O1": {"Vzz_1e21_V_per_m2": 13.0, "asymmetry": 0.0, "isotope": "17O", "quadrupole_coupling_size_MHz": 8.06, "highest_NQR_line_MHz": 2.42}, "O2": {"Vzz_1e21_V_per_m2": 13.2, "asymmetry": 0.38, "isotope": "17O", "quadrupole_coupling_size_MHz": 8.18, "highest_NQR_line_MHz": 2.39}}}, "structure": {"cell": {"a": 5.073, "c": 7.927}, "sites": [["Ba", "1a", 0, 0, 0], ["Sn", "1b", 0, 0, 0.5], ["As", "2d", "1/3", "2/3", 0.274], ["O", "2d", "1/3", "2/3", 0.0647], ["O", "6g", 0.0359, 0.3307, 0.3392]], "relaxed_in": "r²SCAN", "starting_structure": "a calculated one from the Alexandria database"}, "ground_state": {"method": "r²SCAN", "program": "dft", "energy_above_hull_meV_per_atom": 14, "magnetic_order": "none"}, "notes_on_the_results": {"notes": ["By Löwdin's projections, As's p orbital along the axis of Vzz holds 0.67 electrons, and the two across it 0.66 each on average. These counts move charge from anions to cations, so they compare only between sites with like neighbours, and to about 0.03 electron. In our tests an imbalance of under 0.2 electron followed the gradient poorly.", "The remaining notes are on the crystal's structure and ground state.", "The crystal lies 14 meV per atom above another structure of this formula, one from OQMD in space group C2/m."]}, "run_times": {"this_property": ["r²SCAN single point with electric field gradients (12 atoms, 288 k-points): 10 s on 4 vCPUs (AMD EPYC).", "r²SCAN single point (12 atoms, 288 k-points): 16 s on 4 vCPUs (AMD EPYC).", "Together these used 1.7 vCPU-minutes."]}}